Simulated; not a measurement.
{"formula": "CaRh4P2", "space_group": "P4_2/mnm", "property": "orbital make-up of the electronic states", "method": {"name": "r²SCAN, with Löwdin's projections of the states", "program": "our DFT code", "known_error": "In our tests on 61 crystals, our DFT code and VASP agreed within 0.05 eV on a centre and 1 point on a share nine times in ten, but another choice of orbitals often changes a share by 10 to 60% of itself, and typically moves a centre by 0.1 eV, or by 0.3 for an early metal's d and 0.7 for a metal's p."}, "notes": ["Our DFT code projects the states on free atoms' orbitals, made orthogonal by Löwdin's method, and our own script averages over energy, so counts and shares are approximate.", "A shell's centre is the mean energy of the middle 80% of its filled states, over all its element's atoms, and its marks are the means around their 10% and 90% points. Its count includes its share of the bonds, so a formally empty shell has one too.", "Energies are from the Fermi level, and states are counted down to −12 eV, or −17 for P 3p. A shell may have gaps between its marks, so its centre is a mean and needn't be a level. Weight in a distant band can pull a mark far out, and the centre too.", "Densities of states are of both spins, and are converged to about 5%, except beside narrow peaks and in dips. Those at the Fermi level are averaged over about 0.1 eV, so beside a steep edge they take in its tail.", "The rest of the states lies in shells that aren't named, such as most elements' outer s, or in no orbital, as between the atoms. Most metals' empty p shells aren't projected on, so their neighbours' counts and shares take in part of that weight.", "The empty d shell of Ca is projected on for the shares, and not for the counts.", "The d shell of Ca is wide enough to take in part of the neighbours' states, so its weight at the Fermi level can be too high."], "values": {"filled_shells": {"Rh 4d": {"electrons_per_atom": 8.3, "centre_eV": -2.9, "lower_mark_eV": -5.6, "upper_mark_eV": -0.8}, "P 3p": {"electrons_per_atom": 3.6, "centre_eV": -5.08, "lower_mark_eV": -6.7, "upper_mark_eV": -1.8}}, "states_at_the_fermi_level_per_eV_per_atom": 0.45, "mean_states_per_eV_per_atom_in_ranges_from_the_fermi_level": {"−1.5 to 0 eV": 0.87, "−0.3 to 0 eV": 0.45, "0 to 0.3 eV": 0.52, "0 to 1.5 eV": 0.49}, "shares_at_the_fermi_level_percent": {"Rh 4d": 69, "P 3p": 14, "Ca 3d": 6, "the rest": 11}, "states_at_the_fermi_level_per_eV_per_atom_of_its_element": {"Ca 3d": 0.18, "Rh 4d": 0.54, "P 3p": 0.21}}, "structure": {"cell": {"a": 7.595, "c": 3.64}, "sites": [["Ca", "2a", 0, 0, 0], ["Rh", "8i", 0.1746, 0.571, 0], ["P", "4f", 0.2661, 0.2661, 0]], "relaxed_in": "r²SCAN", "starting_structure": "a calculated one from the Alexandria database"}, "ground_state": {"method": "r²SCAN", "program": "our DFT code", "energy_above_hull_meV_per_atom": 44, "magnetic_order": "none"}, "notes_on_the_results": {"notes": ["Within 1.5 eV of the Fermi level the density of states, per eV and atom and averaged over about 0.1 eV, is highest (1.10) at −0.50 eV. Within 1.5 eV of the Fermi level it is lowest (0.38) at +1.20 eV."]}, "run_times": {"this_property": ["Our DFT code, r²SCAN single point with density of states, 2 runs (14 atoms, 250 k-points, 1,458-point k-mesh for the density of states): 19 to 39 s each on 16 vCPUs.", "Of these, the runs added for the analysis of the shells (methods run: r²SCAN) used 10 vCPU-minutes.", "Of these, the runs added for the analysis of the Fermi level (methods run: r²SCAN) used 5.1 vCPU-minutes.", "A calculation may also rest on runs that weren't added for it."]}}